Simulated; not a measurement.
{"formula": "BaNiSi2", "space_group": "Pmmn", "property": "relaxed structure and formation energy", "method": {"name": "r²SCAN", "program": "dft", "known_error": "On alloys and other crystals with few anions or none in our tests, it missed measured formation enthalpies by 0.05 eV per atom and volumes by 1.5% on average. Its competing phases and elements may have used one too. Put on one zero, their energies agreed within 0.13 meV per atom in nine of ten, but about one magnetic run in fifty ended in another state."}, "notes": ["A learned potential took the relaxation's first steps, and DFT finished it. No distortion of lower symmetry was looked for, except any that an order of spins or orbitals brings, so the crystal may be unstable against one.", "The hull is built from a list of measured and predicted phases of these elements, in the same method. Most of those were relaxed by a learned potential and then loosely by DFT, which in a few left the potential's cell as it was.", "In our tests the cohesive energies of 22 transition metals missed by 0.4 eV per atom on average, and a compound carries its elements' errors in proportion.", "The states at the Fermi level are averaged over about 0.1 eV.", "The formation energy is relative to bcc Ba, ferromagnetic fcc Ni and diamond Si.", "Our list of phases has no other structure of this formula, so none was compared."], "structure": {"origin_choice": 2, "cell": {"a": 3.932, "b": 6.473, "c": 6.508}, "sites": [["Ba", "2a", 0.25, 0.25, 0.113], ["Ni", "2b", 0.25, 0.75, 0.4275], ["Si", "4e", 0.25, 0.0555, 0.6197]], "relaxed_in": "r²SCAN", "before_relaxation": {"source": "a calculated one from the Alexandria database", "space_group": "Pmmn", "origin_choice": 2, "cell": {"a": 3.99, "b": 6.455, "c": 6.54}, "sites": [["Ba", "2a", 0.25, 0.25, 0.1144], ["Ni", "2b", 0.25, 0.75, 0.4229], ["Si", "4e", 0.25, 0.0543, 0.6232]]}}, "values": {"formation_energy_eV_per_atom": -0.571, "energy_above_hull_meV_per_atom": 0, "cohesive_energy_eV_per_atom": 4.58, "band_gap_eV": 0.0, "states_at_fermi_level_per_eV_per_atom": 0.4, "unenhanced_sommerfeld_coefficient_mJ_per_K2_per_mol_of_atoms": 0.94, "density_g_per_cm3": 5.06, "volume_Å3_per_atom": 20.71, "magnetic_order": "none", "dimensions_of_bonding": 3, "is_polar": false, "nearest_neighbours_Å": {"Ni–Si": 2.34, "Ba–Si": 3.29}, "neighbours": {"Ba": "8 Si (4 at 3.29, 2 at 3.45 and 2 at 3.53 Å), 6 Ni (2 at 3.58, 2 at 3.83 and 2 at 4.03 Å) and 6 Ba (2 at 3.93 and 4 at 4.06 Å)", "Ni": "6 Si (2 at 2.34 and 4 at 2.35 Å), 6 Ba (2 at 3.58, 2 at 3.83 and 2 at 4.03 Å) and 6 Ni (4 at 3.90 and 2 at 3.93 Å)", "Si": "3 Ni (1 at 2.34 and 2 at 2.35 Å), 3 Si (1 at 2.52 and 2 at 2.61 Å) and 4 Ba (2 at 3.29, 1 at 3.45 and 1 at 3.53 Å)"}, "lowest_mixture_of_other_formulas": [{"formula": "BaNi2Si2", "space_group": "Cmcm", "share_of_atoms": 0.625, "formation_energy_eV_per_atom": -0.594, "structure_is_from": "the Materials Project"}, {"formula": "BaSi2", "space_group": "Pnma", "share_of_atoms": 0.375, "formation_energy_eV_per_atom": -0.456, "structure_is_from": "the Materials Project"}], "energy_above_that_mixture_meV_per_atom": -28}, "notes_on_the_results": {"notes": ["The relaxed crystal is itself among the listed phases, one from Alexandria.", "No lower state came from starting with parallel or opposed spins."]}, "run_times": {"relaxation_and_ground_state": ["The learned potential PET-OMat, first guess at the structure, which DFT may not use (8 atoms): 9 s on 4 vCPUs (AMD EPYC).", "r²SCAN single point, 11 runs: from 6 s (8 atoms, 192 k-points, light settings) to 27 s (16 atoms, 96 k-points, spin-polarised, light settings) on 4 vCPUs, summing to 2.7 min.", "r²SCAN relaxation (8 atoms, 224 k-points, 5 steps): 8 s on 16 vCPUs (Intel Xeon).", "r²SCAN relaxation (8 atoms, 540 k-points, 4 steps): 19 s on 4 vCPUs (AMD EPYC 9R45).", "r²SCAN single point with band energies (8 atoms, 300 k-points, bands at 238 k-points): 21 s on 4 vCPUs (Intel Xeon 6975P-C).", "Together these used 16 vCPU-minutes."]}}